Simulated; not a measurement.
{"material": "Tl(0001) on AlF₃(01−12) (rhombohedral trifluoride structure)", "family": "metal films on oxides and halides", "design": {"metal": "Tl(0001)", "substrate": "AlF3(01-12)"}, "interface": "Tl(0001) on AlF₃(01−12) (rhombohedral trifluoride structure)", "metal_structure": "hcp", "model": "A clean film on a clean face, at 0 K. It is strained to a common cell with at least six of its atoms to a layer, and never to a smaller one or a multiple of that, even where the two lattices match, so it usually meets the face at many different sites. The work of adhesion is the work to part them, or twice the metal's surface energy if that is less. The contact angle follows from it by the Young–Dupré equation.", "method": "r²SCAN+rVV10 with PAW at 450 eV, in the DFT code. The learned potential PET-MAD searched for the face's reconstruction and the film's placing, and DFT relaxed the lowest that it found, with the ceramic's lower half held and the film's outer layers rigid. There is no dipole correction. Each material's crystal and surface energy, and an insulator's band edges, were calculated once beforehand, and aren't among this design's timed runs.", "check_against_measurements": {"summary": "The work of adhesion was compared with published wetting, mostly read at second hand (Harding 1970, Ogino 1973, Li 1992, Gladkikh 2015, and others). Nearly all is of liquid drops, whose works were divided by 0.78, the median ratio of the liquids' measured tensions to the calculated surface energies. On 46 pairs, changes were 0.73 J/m² off, against 0.84 for predicting none, but changes of substrate alone were no better than predicting none, and Fe, Co and Ni on silica came out about 1 J/m² too low. So the least change is supported only for a change of metal. A single contact angle, fitted to all pairs, does better, at 0.60. Pairs that reacted in the laboratory were left out, though some are allowed here, such as Ti on MgO. The angle was not scored, and the height and the barrier are unchecked. Three pairs that were found later, on Y₂O₃ and BaTiO₃, were missed by 0.4 to 0.6 J/m², and leave those figures nearly as they are. Only 16 of the listed crystals were compared, so the rest are unchecked, as are films of Sb, Bi and compounds.", "properties": {"work of adhesion": {"bar": "missed, with an error in a change of 0.73 J/m² where at most 0.45 was allowed, and 73% of signs right where 80% were needed", "least_change_taken_as_resolved": "0.8 J/m²"}}, "failed": {"a work of adhesion's change between two substrates": "an error in a change of 0.68 J/m², against a bar of 0.45 and 0.60 for predicting no change"}}, "warnings": ["This face is polar, so half of its outermost plane was moved to the slab's other side. A real one may be compensated otherwise."], "work_of_adhesion_J_per_m2": 0.26, "work_to_part_J_per_m2": 0.26, "work_to_part_before_sides_relax_J_per_m2": 0.28, "work_to_part_by_PET_MAD_J_per_m2": 0.36, "given_back_as_sides_relax_J_per_m2": {"film": 0.01, "ceramic": 0.01}, "contact_angle_degrees": 116, "metal_surface_energy_J_per_m2": 0.47, "ceramic_surface_energy_mean_of_both_faces_J_per_m2": 1.2, "first_layer_above_highest_ceramic_atom_angstrom": 2.44, "first_layer_to_nearest_ceramic_atom": {"Tl–F": {"least_angstrom": 2.74, "mean_angstrom": 3.12, "film_atoms": 9, "film_atoms_near_the_least": 3, "near_means_within_angstrom": 0.35}, "Tl–Al": {"least_angstrom": 4.22, "mean_angstrom": 4.38, "film_atoms": 9, "film_atoms_near_the_least": 9, "near_means_within_angstrom": 0.35}}, "in_the_top_angstrom_of_a_cell_of_the_bare_face": "1 F", "area_angstrom2": 96.1, "film_principal_strains": [0.0594, -0.0442], "angle_as_laid_between_film_shortest_in_plane_bond_and_face_shortest_repeat_degrees": 27.5, "k_mesh": [3, 3, 1], "electron_barrier_with_HSE06_edges_eV": 1.32, "ceramic_HSE06_gap_on_its_mesh_eV": 10.71, "barrier_range_over_the_middle_atoms_eV": 1.21, "barrier_definition": "The bulk's HSE06 conduction edge, lined up on the electrostatic potential at the slab's middle atoms, less the slab's r²SCAN+rVV10 Fermi level. The range is the span of those atoms' line-ups. That span is between single sites of a thin, relaxed slab, and isn't the mean's error. In 173 test designs the innermost atoms alone moved the mean by at most about 0.25 eV.", "bulk_HSE06_and_r2SCAN_edges_seconds_on_16_CPUs": 45, "crystals": ["AlF₃ is indexed in R-3c, with a = 4.802 Å, c = 12.491 Å, as DFT relaxed it. It started from the Crystallography Open Database's entry 1000467, which PET-MAD relaxed first."], "structure_relaxed_by_PET_MAD": {"cell_angstrom": [[0.0, 10.004, 0.0], [-9.603, -5.002, 0.0], [0.0, 0.0, 32.42]], "elements": ["F", "F", "F", "F", "F", "F", "F", "F", "F", "F", "F", "F", "Al", "Al", "Al", "Al", "Al", "Al", "Al", "Al", "F", "F", "F", "F", "F", "F", "F", "F", "F", "F", "F", "F", "F", "F", "F", "F", "F", "F", "F", "F", "F", "F", "F", "F", "Al", "Al", "Al", "Al", "Al", "Al", "Al", "Al", "F", "F", "F", "F", "F", "F", "F", "F", "F", "F", "F", "F", "F", "F", "F", "F", "F", "F", "F", "F", "F", "F", "F", "F", "Al", "Al", "Al", "Al", "Al", "Al", "Al", "Al", "F", "F", "F", "F", "F", "F", "F", "F", "F", "F", "F", "F", "Tl", "Tl", "Tl", "Tl", "Tl", "Tl", "Tl", "Tl", "Tl", "Tl", "Tl", "Tl", "Tl", "Tl", "Tl", "Tl", "Tl", "Tl", "Tl", "Tl", "Tl", "Tl", "Tl", "Tl", "Tl", "Tl", "Tl", "Tl", "Tl", "Tl", "Tl", "Tl", "Tl", "Tl", "Tl", "Tl"], "positions_angstrom": [[-1.917, 2.199, 5.5], [-1.917, 7.201, 5.5], [-6.719, -2.803, 5.5], [-6.719, 2.199, 5.5], [-3.512, 0.629, 6.813], [-3.512, 5.631, 6.813], [-8.314, 5.631, 6.813], [-8.314, 0.629, 6.813], [-3.908, 3.173, 6.856], [-3.908, -1.829, 6.856], [-8.71, -1.829, 6.856], [-8.71, 3.173, 6.856], [-4.8, 4.584, 7.382], [-4.8, -0.418, 7.382], [-9.601, -0.418, 7.382], [-9.601, 4.584, 7.382], [-2.433, 2.1, 7.082], [-2.433, 7.102, 7.082], [-7.235, -2.903, 7.082], [-7.235, 2.1, 7.082], [-1.445, 3.596, 7.564], [-1.445, 8.598, 7.564], [-6.246, -1.407, 7.564], [-6.246, 3.596, 7.564], [-1.032, 0.99, 7.54], [-1.032, 5.992, 7.54], [-5.834, 5.992, 7.54], [-5.834, 0.99, 7.54], [-2.861, 2.004, 8.924], [-2.861, 7.006, 8.924], [-7.662, -2.998, 8.924], [-7.662, 2.004, 8.924], [-4.255, 4.514, 9.027], [-4.255, -0.488, 9.027], [-9.056, -0.488, 9.027], [-9.056, 4.514, 9.027], [-0.957, 2.928, 10.357], [-0.957, 7.931, 10.357], [-5.759, -2.074, 10.357], [-5.759, 2.928, 10.357], [-1.443, 0.427, 10.357], [-1.443, 5.43, 10.357], [-6.245, 5.43, 10.357], [-6.245, 0.427, 10.357], [-2.401, 1.911, 10.707], [-2.401, 6.913, 10.707], [-7.202, -3.091, 10.707], [-7.202, 1.911, 10.707], [-4.802, 4.412, 10.707], [-4.802, -0.59, 10.707], [0.0, 4.412, 10.707], [0.0, 9.414, 10.707], [-3.366, 3.374, 11.124], [-3.366, -1.628, 11.123], [-8.167, -1.628, 11.126], [-8.168, 3.374, 11.125], [-3.828, 0.884, 11.125], [-3.828, 5.886, 11.126], [-8.629, -4.118, 11.128], [-8.629, 0.884, 11.126], [-0.496, 4.313, 12.524], [-0.484, 9.313, 12.54], [-5.281, -0.69, 12.534], [-5.277, 4.313, 12.54], [-1.82, 1.804, 12.415], [-1.82, 6.807, 12.416], [-6.608, -3.204, 12.406], [-6.61, 1.812, 12.406], [-3.422, 0.301, 13.945], [-3.42, 5.302, 13.958], [-8.224, 5.299, 13.937], [-8.221, 0.298, 13.892], [-3.85, 2.702, 13.92], [-3.85, 7.703, 13.91], [-8.659, -2.309, 13.862], [-8.661, 2.694, 13.906], [-4.853, 4.208, 14.327], [-4.851, -0.796, 14.318], [-0.04, 4.204, 14.292], [-0.048, 9.207, 14.323], [-2.388, 1.722, 14.034], [-2.387, 6.721, 14.037], [-7.197, -3.283, 14.018], [-7.196, 1.72, 14.018], [-1.509, 3.132, 14.622], [-1.519, 8.132, 14.638], [-6.333, -1.866, 14.607], [-6.33, 3.134, 14.615], [-1.108, 0.684, 14.674], [-1.096, 5.684, 14.666], [-5.916, 5.691, 14.667], [-5.917, 0.685, 14.657], [-4.387, 4.106, 15.966], [-4.386, -0.9, 15.955], [-9.108, -0.907, 15.908], [-9.151, 4.104, 15.952], [-12.612, 4.289, 18.55], [-6.203, 7.624, 18.561], [-12.605, 10.959, 18.623], [-9.418, 5.922, 18.61], [-6.186, 14.29, 18.445], [-12.604, 7.617, 18.599], [-9.446, 12.584, 18.547], [-6.221, 10.968, 18.628], [-9.437, 9.254, 18.593], [-13.969, 5.915, 21.43], [-7.565, 9.262, 21.426], [-13.978, 2.589, 21.416], [-10.791, 7.578, 21.457], [-7.568, 5.934, 21.426], [-14.017, 9.248, 21.379], [-10.755, 4.242, 21.43], [-7.588, 12.603, 21.411], [-10.798, 10.914, 21.464], [-12.632, 4.261, 24.162], [-6.23, 7.596, 24.162], [-12.632, 10.93, 24.162], [-9.431, 5.928, 24.162], [-6.23, 14.265, 24.162], [-12.632, 7.596, 24.162], [-9.431, 12.598, 24.162], [-6.23, 10.93, 24.162], [-9.431, 9.263, 24.162], [-13.699, 5.928, 26.92], [-7.297, 9.263, 26.92], [-13.699, 2.594, 26.92], [-10.498, 7.596, 26.92], [-7.297, 5.928, 26.92], [-13.699, 9.263, 26.92], [-10.498, 4.261, 26.92], [-7.297, 12.598, 26.92], [-10.498, 10.93, 26.92]]}, "structure_relaxed_by_DFT": {"cell_angstrom": [[0.0, 10.004, 0.0], [-9.603, -5.002, 0.0], [0.0, 0.0, 32.42]], "elements": ["F", "F", "F", "F", "F", "F", "F", "F", "F", "F", "F", "F", "Al", "Al", "Al", "Al", "Al", "Al", "Al", "Al", "F", "F", "F", "F", "F", "F", "F", "F", "F", "F", "F", "F", "F", "F", "F", "F", "F", "F", "F", "F", "F", "F", "F", "F", "Al", "Al", "Al", "Al", "Al", "Al", "Al", "Al", "F", "F", "F", "F", "F", "F", "F", "F", "F", "F", "F", "F", "F", "F", "F", "F", "F", "F", "F", "F", "F", "F", "F", "F", "Al", "Al", "Al", "Al", "Al", "Al", "Al", "Al", "F", "F", "F", "F", "F", "F", "F", "F", "F", "F", "F", "F", "Tl", "Tl", "Tl", "Tl", "Tl", "Tl", "Tl", "Tl", "Tl", "Tl", "Tl", "Tl", "Tl", "Tl", "Tl", "Tl", "Tl", "Tl", "Tl", "Tl", "Tl", "Tl", "Tl", "Tl", "Tl", "Tl", "Tl", "Tl", "Tl", "Tl", "Tl", "Tl", "Tl", "Tl", "Tl", "Tl"], "positions_angstrom": [[-1.917, 2.199, 5.5], [-1.917, 7.201, 5.5], [-6.719, -2.803, 5.5], [-6.719, 2.199, 5.5], [-3.512, 0.629, 6.813], [-3.512, 5.631, 6.813], [-8.314, 5.631, 6.813], [-8.314, 0.629, 6.813], [-3.908, 3.173, 6.856], [-3.908, -1.829, 6.856], [-8.71, -1.829, 6.856], [-8.71, 3.173, 6.856], [-4.8, 4.584, 7.382], [-4.8, -0.418, 7.382], [-9.601, -0.418, 7.382], [-9.601, 4.584, 7.382], [-2.433, 2.1, 7.082], [-2.433, 7.102, 7.082], [-7.235, -2.903, 7.082], [-7.235, 2.1, 7.082], [-1.445, 3.596, 7.564], [-1.445, 8.598, 7.564], [-6.246, -1.407, 7.564], [-6.246, 3.596, 7.564], [-1.032, 0.99, 7.54], [-1.032, 5.992, 7.54], [-5.834, 5.992, 7.54], [-5.834, 0.99, 7.54], [-2.861, 2.004, 8.924], [-2.861, 7.006, 8.924], [-7.662, -2.998, 8.924], [-7.662, 2.004, 8.924], [-4.255, 4.514, 9.027], [-4.255, -0.488, 9.027], [-9.056, -0.488, 9.027], [-9.056, 4.514, 9.027], [-0.957, 2.928, 10.357], [-0.957, 7.931, 10.357], [-5.759, -2.074, 10.357], [-5.759, 2.928, 10.357], [-1.443, 0.427, 10.357], [-1.443, 5.43, 10.357], [-6.245, 5.43, 10.357], [-6.245, 0.427, 10.357], [-2.401, 1.911, 10.707], [-2.401, 6.913, 10.707], [-7.202, -3.091, 10.707], [-7.202, 1.911, 10.707], [-4.802, 4.412, 10.707], [-4.802, -0.59, 10.707], [0.0, 4.412, 10.707], [0.0, 9.414, 10.707], [-3.356, 3.386, 11.062], [-3.356, -1.616, 11.06], [-8.157, -1.616, 11.062], [-8.158, 3.386, 11.062], [-3.839, 0.898, 11.061], [-3.839, 5.899, 11.059], [-8.64, -4.105, 11.062], [-8.64, 0.897, 11.062], [-0.466, 4.316, 12.472], [-0.457, 9.318, 12.48], [-5.251, -0.682, 12.483], [-5.253, 4.322, 12.483], [-1.869, 1.806, 12.401], [-1.878, 6.812, 12.407], [-6.653, -3.195, 12.391], [-6.658, 1.816, 12.393], [-3.415, 0.316, 13.904], [-3.413, 5.315, 13.9], [-8.21, 5.312, 13.858], [-8.21, 0.312, 13.834], [-3.839, 2.728, 13.858], [-3.84, 7.731, 13.872], [-8.648, -2.29, 13.817], [-8.648, 2.717, 13.856], [-4.827, 4.221, 14.319], [-4.829, -0.782, 14.32], [-0.01, 4.218, 14.29], [-0.016, 9.225, 14.31], [-2.39, 1.739, 14.068], [-2.389, 6.737, 14.083], [-7.195, -3.268, 14.046], [-7.195, 1.734, 14.05], [-1.485, 3.162, 14.555], [-1.486, 8.165, 14.561], [-6.311, -1.84, 14.542], [-6.304, 3.161, 14.546], [-1.073, 0.695, 14.587], [-1.062, 5.691, 14.585], [-5.887, 5.698, 14.592], [-5.887, 0.695, 14.585], [-4.344, 4.108, 15.922], [-4.365, -0.882, 15.928], [-9.051, -0.897, 15.867], [-9.087, 4.138, 15.901], [-12.644, 4.274, 18.435], [-6.29, 7.611, 18.34], [-12.744, 10.943, 18.158], [-9.469, 5.954, 18.375], [-6.338, 14.267, 18.383], [-12.718, 7.599, 18.346], [-9.502, 12.574, 18.378], [-6.343, 10.923, 18.302], [-9.594, 9.268, 18.55], [-13.926, 5.954, 21.06], [-7.491, 9.272, 21.07], [-13.894, 2.574, 21.038], [-10.743, 7.547, 21.122], [-7.473, 5.959, 21.091], [-13.884, 9.298, 21.008], [-10.658, 4.276, 21.091], [-7.484, 12.574, 21.079], [-10.785, 10.986, 21.09], [-12.614, 4.265, 23.66], [-6.212, 7.6, 23.66], [-12.614, 10.935, 23.66], [-9.413, 5.932, 23.66], [-6.212, 14.269, 23.66], [-12.614, 7.6, 23.66], [-9.413, 12.602, 23.66], [-6.212, 10.935, 23.66], [-9.413, 9.267, 23.66], [-13.681, 5.932, 26.419], [-7.279, 9.267, 26.419], [-13.681, 2.598, 26.419], [-10.48, 7.6, 26.419], [-7.279, 5.932, 26.419], [-13.681, 9.267, 26.419], [-10.48, 4.265, 26.419], [-7.279, 12.602, 26.419], [-10.48, 10.935, 26.419]]}, "run_times": ["search of a film's placings with PET-MAD (132 atoms): 78 s on 16 vCPUs (AMD EPYC).", "r²SCAN+rVV10 relaxation of a slab, 5 runs (36 to 132 atoms): 45 to 632 s each on 16 vCPUs (AMD EPYC, Intel Xeon).", "r²SCAN+rVV10 levels of a slab (132 atoms): 110 s on 16 vCPUs (Intel Xeon)."]}